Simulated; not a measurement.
{"formula": "SnTeSe4", "space_group": "P2/m", "property": "one free layer's structure and bands, and the energy to peel it off the crystal", "method": {"name": "r²SCAN+rVV10, with HSE06 for the gap that is marked so", "program": "dft", "known_error": "In our tests its exfoliation energies lay within the wide scatter of measurements for three crystals and 35% under the one measurement for a fourth, the gaps of 11 monolayers were on average a fifth narrower than tunnelling spectra give on a substrate (which itself narrows them), and the ionisation energies of three dichalcogenides were within 0.15 eV of the usual values on a substrate, so that with the narrow gaps their affinities came out 0.4 to 0.6 eV too large, while wide-gap BN's ionisation energy was 1.5 eV too small. Those tests were all without HSE06."}, "notes": ["Here k is in the reciprocal vectors of the layer's cell.", "The layer's other figures leave out spin–orbit coupling.", "The shortest contact between the crystal's layers is Se–Se.", "The layer was relaxed with about 14 Å of vacuum between its images, keeping its symmetry, and wasn't tested for distortions or unstable vibrations. Its cell is converged to about 0.3% by its stress, with any steps made between relaxations in fixed cells.", "The space group and the ground state are the bulk crystal's, as are the sizes of the errors in the later notes, though their warnings about the method hold for the layer too."], "caution": "Some of these results are doubtful; see the notes after them.", "structure": {"free_layer": {"layer_group_in_its_standard_setting": "p2/m11", "cell": {"a": 3.873, "b": 6.703, "gamma": 90.0}, "columns": ["element", "x", "y", "height_Å"], "atoms": [["Sn", 0.0, 0.0, 0.0], ["Te", 0.5, 0.5, 0.0], ["Se", 0.0, 0.323, -1.641], ["Se", 0.5, 0.8438, -1.599], ["Se", 0.5, 0.1562, 1.599], ["Se", 0.0, 0.677, 1.641]], "relaxed_in": "r²SCAN+rVV10"}, "bulk_crystal": {"cell": {"a": 6.713, "b": 3.881, "c": 6.655, "beta": 109.32}, "sites": [["Sn", "1a", 0, 0, 0], ["Te", "1e", 0.5, 0.5, 0], ["Se", "2m", 0.2383, 0, 0.7379], ["Se", "2n", 0.2399, 0.5, 0.2545]], "relaxed_in": "r²SCAN+rVV10", "starting_structure": "a calculated one from the Alexandria database"}}, "values": {"exfoliation_energy_meV_per_Å2": 17.5, "exfoliation_energy_meV_per_atom": 76, "exfoliation_energy_from_a_better_stacking_meV_per_Å2": 18.3, "layer_band_gap_eV": 0.56, "layer_gap_is_direct": false, "layer_least_direct_gap_eV": 0.99, "layer_valence_top_at": "a point near k = (0.14, 0.5)", "layer_conduction_bottom_at": "S", "layer_band_gap_hse06_eV": 0.88, "layer_band_gap_with_spin_orbit_eV": 0.57, "layer_ionisation_energy_eV": 5.71, "layer_electron_affinity_eV": 5.15, "layer_magnetic_order": "none", "layer_thickness_between_outermost_nuclei_Å": 3.28, "layer_strain_when_freed_percent": {"least": -0.2, "greatest": -0.1}, "layer_spacing_in_the_crystal_Å": 6.28, "shortest_contact_between_layers_Å": 3.68}, "ground_state": {"method": "r²SCAN+rVV10", "program": "dft", "energy_above_hull_meV_per_atom": 19, "magnetic_order": "none"}, "notes_on_the_results": {"notes": ["By an estimate from runs of rigid layers, the crystal would gain 0.8 meV/Å² by sliding its layers to another stacking.", "Where the edges lie is less sure than the gap, since other valleys may come close.", "In HSE06, by the DFT code, at the same positions and without spin–orbit coupling, the layer's gap is 0.88 eV, indirect by 0.41 eV. The crystal's gap in HSE06 is 0.22 eV.", "In the DFT code's r²SCAN+rVV10, the layer's gap is 0.57 eV with spin–orbit coupling and 0.56 eV without.", "The remaining notes are on the crystal's structure and ground state.", "The ground state's bands, in r²SCAN+rVV10, touch or overlap only slightly, and that functional can close a real gap."]}, "run_times": {"this_property": ["r²SCAN+rVV10 single point, 8 runs (6 atoms, 1,386 k-points): 17 to 36 s each on 16 vCPUs (AMD EPYC), summing to 3.4 min.", "r²SCAN+rVV10 single point, 3 runs (6 atoms): from 12 s (30 k-points) to 26 s (126 k-points, cell with vacuum) on 4 vCPUs (AMD EPYC), summing to 51 s.", "r²SCAN+rVV10 relaxation in a fixed cell, 4 runs (6 atoms, 126 k-points, cell with vacuum): from 12 s (5 steps) to 16 s (4 steps) on 16 vCPUs (AMD EPYC), summing to 55 s.", "r²SCAN+rVV10 single point with band energies, 2 runs (6 atoms, 40 k-points, bands at 84 k-points, cell with vacuum): 12 to 15 s each on 16 vCPUs (AMD EPYC).", "r²SCAN+rVV10 single point with band energies, 4 runs (6 atoms, 40 k-points, cell with vacuum): from 18 s to 26 s (both of those: bands at 31 k-points) on 4 vCPUs (AMD EPYC), summing to 88 s.", "HSE06 single point with band energies (6 atoms, 32 k-points, bands at 5 k-points, cell with vacuum): 21 s on 32 vCPUs (AMD EPYC).", "HSE06 single point with band energies (6 atoms, 96 k-points, bands at 2 k-points): 28 s on 16 vCPUs (AMD EPYC).", "r²SCAN+rVV10+SOC single point with band energies (6 atoms, 30 k-points, bands at 13 k-points): 18 s on 16 vCPUs (AMD EPYC).", "Together these used 1.8 vCPU-hours."]}}